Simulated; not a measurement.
{"formula": "Ba2ZnBi5", "space_group": "I4mm", "property": "relaxed structure and formation energy", "method": {"name": "r²SCAN+rVV10", "program": "our DFT code"}, "notes": ["A learned potential took the relaxation's first steps, and DFT finished it. No distortion of lower symmetry was looked for, except any that an order of spins or orbitals brings, so the crystal may be unstable against one.", "The hull is built from a list of measured and predicted phases of these elements, in the same method. Most of those were relaxed by a learned potential and then loosely by DFT, which in a few left the potential's cell as it was.", "Without spin–orbit coupling, which lowers free atoms of Tl, Pb, Bi and Po, the cohesive energy is too high.", "The states at the Fermi level are averaged over about 0.1 eV.", "A label such as Bi1 counts that element's sites, in the structure's order.", "The formation energy is relative to bcc Ba, hcp Zn and rhombohedral Bi.", "Our list of phases has no other structure of this formula, so none was compared."], "values": {"formation_energy_eV_per_atom": -0.501, "energy_above_hull_meV_per_atom": 118, "cohesive_energy_eV_per_atom": 2.86, "band_gap_eV": 0.0, "states_at_fermi_level_per_eV_per_atom": 0.43, "unenhanced_sommerfeld_coefficient_mJ_per_K2_per_mol_of_atoms": 1.01, "density_g_per_cm3": 8.42, "volume_Å3_per_atom": 34.12, "magnetic_order": "none", "formation_energy_with_spin_orbit_eV_per_atom": -0.515, "band_gap_with_spin_orbit_eV": 0.0, "states_at_fermi_level_with_spin_orbit_per_eV_per_atom": 0.57, "dimensions_of_bonding": 3, "is_polar": true, "nearest_neighbours_Å": {"Zn–Bi": 2.85, "Ba–Bi": 3.63}, "neighbours": {"Ba": "10 Bi (2 at 3.63, 4 at 3.64 and 4 at 3.66 Å) and 2 Zn at 4.05 Å", "Zn": "5 Bi (4 at 2.85 and 1 at 3.24 Å) and 4 Ba at 4.05 Å", "Bi1": "1 Zn at 3.24 Å, 4 Ba at 3.63 Å and 8 Bi (4 at 3.64 and 4 at 3.67 Å)", "Bi2": "1 Zn at 2.85 Å, 4 Bi (2 at 3.39, 1 at 3.64 and 1 at 3.67 Å) and 4 Ba (2 at 3.64 and 2 at 3.66 Å)"}, "lowest_mixture_of_other_formulas": [{"formula": "BaBi2", "space_group": "P2_1/m", "share_of_atoms": 0.721, "formation_energy_eV_per_atom": -0.817, "structure_is_by_analogy": true}, {"formula": "Bi", "share_of_atoms": 0.144}, {"formula": "BaZn13", "space_group": "Fm-3c", "share_of_atoms": 0.135, "formation_energy_eV_per_atom": -0.219, "structure_is_from": "the Materials Project"}], "energy_above_that_mixture_meV_per_atom": 118}, "structure": {"cell": {"a": 7.257, "c": 10.366}, "sites": [["Ba", "4b", 0, 0.5, 0], ["Zn", "2a", 0, 0, 0.1728], ["Bi", "2a", 0, 0, 0.4849], ["Bi", "8c", 0.2336, 0.2336, 0.749]], "relaxed_in": "r²SCAN+rVV10", "before_relaxation": {"source": "a calculated one from the Alexandria database", "space_group": "I4mm", "cell": {"a": 7.375, "c": 10.498}, "sites": [["Ba", "4b", 0, 0.5, 0], ["Zn", "2a", 0, 0, 0.1736], ["Bi", "2a", 0, 0, 0.4822], ["Bi", "8c", 0.2301, 0.2301, 0.749]]}}, "notes_on_the_results": {"notes": ["The values with spin–orbit coupling rest on a further run, with no atom moved. All the others leave it out. In our tests on six compounds, our DFT code and VASP differed by 0.01 eV per atom on average in the coupling's effect on the formation energy. The coupling's change in the states at the Fermi level is only rough, above all near a band's edge, since its tetrahedra aren't corrected for the bands' curvature.", "No moments survive from a start with parallel spins."], "on_the_method": {"known_error": "On compounds with a large volume per atom in our tests, it missed measured formation enthalpies by 0.06 eV per atom and volumes by 1.7% on average. Its competing phases and elements may have used any of our builds. Put on one zero, their energies agreed within 0.13 meV per atom in nine of ten, but about one magnetic run in fifty ended in another state."}}, "run_times": {"relaxation_and_ground_state": ["The learned potential PET-MAD, first guess at the structure, which DFT may not use (8 atoms): 13 s on 4 vCPUs (AMD EPYC).", "Our DFT code, r²SCAN+rVV10 single point, 4 runs (8 atoms): from 11 s (5×5×5 k-mesh, light settings) to 18 s (7×7×7 k-mesh) on 4 vCPUs (AMD EPYC), summing to 57 s.", "Our DFT code, r²SCAN+rVV10 relaxation, 2 runs (8 atoms): 13 s (5×5×5 k-mesh, 6 steps) and 15 s (7×7×7 k-mesh, 4 steps) on 16 vCPUs (AMD EPYC).", "Our DFT code, r²SCAN+rVV10 single point with band energies (8 atoms, 200 k-points, bands at 94 k-points): 14 s on 16 vCPUs (AMD EPYC).", "Our DFT code, r²SCAN+rVV10 single point with density of states (8 atoms, 75 k-points, 600-point k-mesh for the density of states): 28 s on 4 vCPUs (AMD EPYC).", "Our DFT code, r²SCAN+rVV10+SOC single point with density of states (8 atoms, 75 k-points, 600-point k-mesh for the density of states): 27 s on 16 vCPUs (AMD EPYC).", "Together these used 25 vCPU-minutes."]}}